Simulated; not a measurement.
{"formula": "HoRu2Si2", "space_group": "I4/mmm", "property": "electric field gradients and quadrupole couplings", "method": {"name": "r²SCAN", "program": "our DFT code", "known_error": "In our tests on 74 crystals, 83 quadrupole couplings of various elements lay typically 10% from the measured ones, and within 25% four times in five, though small ones can be far off."}, "notes": ["The gradients are for atoms at rest. Vzz is the tensor's principal value of largest size. A coupling is the size of eQVzz/h, for the isotope's tabulated quadrupole moment Q (Stone, IAEA, INDC(NDS)-0833, 2021).", "In our tests on five metals of lanthanides with 4f in the core, each relaxed in both codes, our DFT code's and VASP's gradients at atoms other than the lanthanide and Pt differed by up to a quarter, and small ones and their asymmetries by more.", "Any hyperfine field from the 4f moments of Ho is left out.", "The remaining notes are on the crystal's structure and ground state.", "Ho is calculated as trivalent, with its 4f electrons held in the core, so their moment and levels are left out. Its PAW file is pslibrary's, regenerated with an added f projector that was set by agreement with VASP."], "caution": "Some of these results are doubtful; see the notes after them.", "values": {"sites": {"Ho": {"Vzz_1e21_V_per_m2": null}, "Ru": {"Vzz_1e21_V_per_m2": 6.21, "asymmetry": 0.0, "Vzz_axis": "along c", "isotope": "101Ru", "quadrupole_coupling_size_MHz": 69.1, "highest_NQR_line_MHz": 20.7}, "Si": {"Vzz_1e21_V_per_m2": 2.1, "asymmetry": 0.0}}}, "structure": {"cell": {"a": 4.156, "c": 9.481}, "sites": [["Ho", "2a", 0, 0, 0], ["Ru", "4d", 0, 0.5, 0.25], ["Si", "4e", 0, 0, 0.3679]], "relaxed_in": "r²SCAN", "starting_structure": "a measured one from the Crystallography Open Database"}, "ground_state": {"method": "r²SCAN", "program": "our DFT code", "energy_above_hull_meV_per_atom": 0, "magnetic_order_without_4f_moments": "none"}, "notes_on_the_results": {"notes": ["In 10²¹ V/m², Vzz comes out as −19.6 (asymmetry 0.00) at Ho. That isn't given as a value, since the 4f electrons are frozen as a round shell, which leaves out their own gradient.", "By Löwdin's projections, Ru's d orbitals hold 7.57 electrons, and dxy + dx²−y² − (dxz + dyz)/2 − dz² is −0.17, with z along the axis of Vzz. These counts move charge from anions to cations, so they compare only between sites with like neighbours, and to about 0.03 electron. A positive imbalance makes Vzz more positive, but uneven p orbitals, which aren't counted, often outweigh it.", "At Si, a coarser mesh of k-points may change the gradient by up to a quarter, or by 0.04 × 10²¹ V/m² where it is small."]}, "run_times": {"this_property": ["Our DFT code, r²SCAN single point with electric field gradients, 2 runs (5 atoms): 11 s (2,304 k-points) and 16 s (4,800 k-points) on 4 vCPUs (AMD EPYC).", "Our DFT code, r²SCAN single point (5 atoms, 1,152 k-points): 10 s on 4 vCPUs (AMD EPYC).", "Together these used 2.5 vCPU-minutes."]}}